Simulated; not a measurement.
{"formula": "Li6Zn3(BO3)4", "space_group": "P-1", "property": "electric field gradients and quadrupole couplings", "method": {"name": "r²SCAN", "program": "dft", "known_error": "In our tests on 74 crystals, 83 quadrupole couplings of various elements lay typically 10% from the measured ones, and within 25% four times in five, though small ones can be far off."}, "notes": ["The gradients are for atoms at rest. Vzz is the tensor's principal value of largest size. A coupling is the size of eQVzz/h, for the isotope's tabulated quadrupole moment Q (Stone, IAEA, INDC(NDS)-0833, 2021). A site's number counts its element's sites in the structure's order.", "The remaining notes are on the crystal's structure and ground state.", "The gap in r²SCAN is typically 20 to 30% too narrow, by our tests."], "caution": "Some of these results are doubtful; see the notes after them.", "values": {"sites": {"Li1": {"Vzz_1e21_V_per_m2": 0.164, "asymmetry": 0.79, "isotope": "7Li", "quadrupole_coupling_size_MHz": 0.159, "highest_NQR_line_MHz": 0.087}, "Li2": {"Vzz_1e21_V_per_m2": 0.141, "asymmetry": 0.92, "isotope": "7Li", "quadrupole_coupling_size_MHz": 0.137, "highest_NQR_line_MHz": 0.077}, "Li3": {"Vzz_1e21_V_per_m2": 0.108, "asymmetry": 0.71, "isotope": "7Li", "quadrupole_coupling_size_MHz": 0.104, "highest_NQR_line_MHz": 0.056}, "Li4": {"Vzz_1e21_V_per_m2": 0.091, "asymmetry": 0.24, "isotope": "7Li", "quadrupole_coupling_size_MHz": 0.088, "highest_NQR_line_MHz": 0.045}, "Li5": {"Vzz_1e21_V_per_m2": -0.187, "asymmetry": 0.26, "isotope": "7Li", "quadrupole_coupling_size_MHz": 0.181, "highest_NQR_line_MHz": 0.092}, "Li6": {"Vzz_1e21_V_per_m2": -0.073, "asymmetry": 0.65, "isotope": "7Li", "quadrupole_coupling_size_MHz": 0.07, "highest_NQR_line_MHz": 0.038}, "Zn1": {"Vzz_1e21_V_per_m2": 3.92, "asymmetry": 0.73, "isotope": "67Zn", "quadrupole_coupling_size_MHz": 11.6, "highest_NQR_line_MHz": 3.2}, "Zn2": {"Vzz_1e21_V_per_m2": 3.77, "asymmetry": 0.68, "isotope": "67Zn", "quadrupole_coupling_size_MHz": 11.1, "highest_NQR_line_MHz": 3.11}, "Zn3": {"Vzz_1e21_V_per_m2": -2.63, "asymmetry": 0.89, "isotope": "67Zn", "quadrupole_coupling_size_MHz": 7.76, "highest_NQR_line_MHz": 2.09}, "B1": {"Vzz_1e21_V_per_m2": 2.8, "asymmetry": 0.06, "Vzz_axis": "at 89° to its shortest bond (to O)", "isotope": "11B", "quadrupole_coupling_size_MHz": 2.74, "highest_NQR_line_MHz": 1.37}, "B2": {"Vzz_1e21_V_per_m2": 2.85, "asymmetry": 0.06, "Vzz_axis": "at 89° to its shortest bond (to O)", "isotope": "11B", "quadrupole_coupling_size_MHz": 2.8, "highest_NQR_line_MHz": 1.4}, "B3": {"Vzz_1e21_V_per_m2": 2.65, "asymmetry": 0.05, "Vzz_axis": "at 89° to its shortest bond (to O)", "isotope": "11B", "quadrupole_coupling_size_MHz": 2.61, "highest_NQR_line_MHz": 1.3}, "B4": {"Vzz_1e21_V_per_m2": 2.78, "asymmetry": 0.03, "Vzz_axis": "at 90° to its shortest bond (to O)", "isotope": "11B", "quadrupole_coupling_size_MHz": 2.73, "highest_NQR_line_MHz": 1.36}, "O1": {"Vzz_1e21_V_per_m2": 6.03, "asymmetry": 0.64, "isotope": "17O", "quadrupole_coupling_size_MHz": 3.73, "highest_NQR_line_MHz": 1.05}, "O2": {"Vzz_1e21_V_per_m2": 6.1, "asymmetry": 0.32, "isotope": "17O", "quadrupole_coupling_size_MHz": 3.78, "highest_NQR_line_MHz": 1.11}, "O3": {"Vzz_1e21_V_per_m2": -8.02, "asymmetry": 0.55, "isotope": "17O", "quadrupole_coupling_size_MHz": 4.96, "highest_NQR_line_MHz": 1.41}, "O4": {"Vzz_1e21_V_per_m2": 5.52, "asymmetry": 0.57, "isotope": "17O", "quadrupole_coupling_size_MHz": 3.42, "highest_NQR_line_MHz": 0.971}, "O5": {"Vzz_1e21_V_per_m2": 6.81, "asymmetry": 0.96, "isotope": "17O", "quadrupole_coupling_size_MHz": 4.22, "highest_NQR_line_MHz": 1.12}, "O6": {"Vzz_1e21_V_per_m2": -5.97, "asymmetry": 1.0, "isotope": "17O", "quadrupole_coupling_size_MHz": 3.7, "highest_NQR_line_MHz": 0.978}, "O7": {"Vzz_1e21_V_per_m2": 6.01, "asymmetry": 0.36, "isotope": "17O", "quadrupole_coupling_size_MHz": 3.72, "highest_NQR_line_MHz": 1.09}, "O8": {"Vzz_1e21_V_per_m2": -7.46, "asymmetry": 0.61, "isotope": "17O", "quadrupole_coupling_size_MHz": 4.62, "highest_NQR_line_MHz": 1.3}, "O9": {"Vzz_1e21_V_per_m2": 5.97, "asymmetry": 0.57, "isotope": "17O", "quadrupole_coupling_size_MHz": 3.7, "highest_NQR_line_MHz": 1.05}, "O10": {"Vzz_1e21_V_per_m2": 5.59, "asymmetry": 0.32, "isotope": "17O", "quadrupole_coupling_size_MHz": 3.46, "highest_NQR_line_MHz": 1.02}, "O11": {"Vzz_1e21_V_per_m2": -8.24, "asymmetry": 0.5, "isotope": "17O", "quadrupole_coupling_size_MHz": 5.1, "highest_NQR_line_MHz": 1.46}, "O12": {"Vzz_1e21_V_per_m2": -6.72, "asymmetry": 0.81, "isotope": "17O", "quadrupole_coupling_size_MHz": 4.16, "highest_NQR_line_MHz": 1.14}}}, "structure": {"cell": {"a": 4.943, "b": 9.447, "c": 11.918, "alpha": 105.54, "beta": 101.79, "gamma": 104.2}, "sites": [["Li", "2i", 0.1135, 0.1501, 0.413], ["Li", "2i", 0.2087, 0.6268, 0.1775], ["Li", "2i", 0.2317, 0.9193, 0.2211], ["Li", "2i", 0.2612, 0.0968, 0.0648], ["Li", "2i", 0.2872, 0.3852, 0.5443], ["Li", "2i", 0.3742, 0.5342, 0.8166], ["Zn", "2i", 0.1579, 0.7326, 0.946], ["Zn", "2i", 0.2538, 0.1793, 0.6894], ["Zn", "2i", 0.3563, 0.7229, 0.6529], ["B", "2i", 0.1867, 0.4095, 0.3016], ["B", "2i", 0.2242, 0.9471, 0.8154], ["B", "2i", 0.2834, 0.7907, 0.4291], ["B", "2i", 0.2888, 0.3067, 0.9351], ["O", "2i", 0.0056, 0.7175, 0.0794], ["O", "2i", 0.0105, 0.7928, 0.4406], ["O", "2i", 0.0218, 0.444, 0.2108], ["O", "2i", 0.0666, 0.3461, 0.3785], ["O", "2i", 0.0726, 0.0065, 0.7384], ["O", "2i", 0.121, 0.9185, 0.9087], ["O", "2i", 0.3629, 0.8161, 0.3305], ["O", "2i", 0.4089, 0.3507, 0.8501], ["O", "2i", 0.4493, 0.2825, 0.0329], ["O", "2i", 0.4725, 0.7591, 0.514], ["O", "2i", 0.4746, 0.9162, 0.7972], ["O", "2i", 0.4839, 0.4391, 0.317]], "relaxed_in": "r²SCAN", "starting_structure": "a measured one from the Crystallography Open Database"}, "ground_state": {"method": "r²SCAN", "program": "dft", "energy_above_hull_meV_per_atom": 0, "magnetic_order": "none"}, "notes_on_the_results": {"notes": ["By Löwdin's projections, B1's p orbital along the axis of Vzz holds 0.55 electrons, and the two across it 0.64 each on average; B2's p orbital along the axis of Vzz holds 0.55 electrons, and the two across it 0.64 each on average; B4's p orbital along the axis of Vzz holds 0.55 electrons, and the two across it 0.64 each on average. These counts move charge from anions to cations, so they compare only between sites with like neighbours, and to about 0.03 electron. In our tests an imbalance of under 0.2 electron followed the gradient poorly.", "Where the asymmetry is near 1, Vzz's sign and axis say little."]}, "run_times": {"this_property": ["r²SCAN single point with electric field gradients (50 atoms, 96 k-points): 31 s on 16 vCPUs (AMD EPYC).", "r²SCAN single point (50 atoms, 96 k-points): 56 s on 16 vCPUs (AMD EPYC).", "Together these used 23 vCPU-minutes."]}}